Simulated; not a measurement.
{"formula": "BaSr2CrF8", "space_group": "P-1", "property": "orbital make-up of the electronic states", "method": {"name": "r²SCAN+U (U = 1 eV on Cr), with Löwdin's projections of the states", "program": "our DFT code", "known_error": "In our tests on eleven compounds of Cr to Ni, VASP's U, which acts on other orbitals than our DFT code's, gave the d states 1 to 9 points more of the valence edge, in one made the lowest empty state another band's, and moved the d states' centre up by up to 0.4 eV and the anion's p down by up to 0.6 in the five where those were compared, while another choice of orbitals often changes a share by 10 to 60% of itself."}, "notes": ["Our DFT code projects the states on free atoms' orbitals, made orthogonal by Löwdin's method, and our own script averages over energy, so counts and shares are approximate.", "A shell's centre is the mean energy of the middle 80% of its filled states, over all its element's atoms, and its marks are the means around their 10% and 90% points. Its count includes its share of the bonds, so a formally empty shell has one too.", "What a shell has below the lowest energy that is counted, as in the 2s bands of N, O and F, is left out, so its count can be short.", "Energies are from the valence-band top, and states are counted down to −12 eV, or −17 for Ba 5p. A shell may have gaps between its marks, so its centre is a mean and needn't be a level. Weight in a distant band can pull a mark far out, and the centre too.", "The U lowers the filled states of the shell that it acts on and raises the empty ones, so these figures depend on its size.", "The shares of the highest filled and the lowest empty state are means over any states that are degenerate with them. Those within 0.3 eV can differ, since a flatter band nearby can outweigh that state.", "The rest of the states lies in shells that aren't named, such as most elements' outer s, or in no orbital, as between the atoms. Most metals' empty p shells aren't projected on, so their neighbours' counts and shares take in part of that weight.", "The empty d shells of Ba and Sr are projected on for the shares, and not for the counts.", "The d shells of Ba and Sr are wide enough to take in part of the neighbours' states, so their weight in the filled states can be too high.", "These states are calculated without spin–orbit coupling, which would split Ba 5p.", "The remaining notes are on the crystal's structure and ground state.", "In our tests on five chlorides and bromides, the gap in r²SCAN with a U was up to 1.5 eV too narrow. We have tested no fluoride, whose gap may be several eV too narrow.", "r²SCAN+U can choose the wrong magnetic order, or give one to a crystal that really has none."], "caution": "The crystal's structure or ground state is in some doubt; see the notes after the results.", "structure": {"cell": {"a": 4.206, "b": 5.791, "c": 8.183, "alpha": 84.85, "beta": 88.72, "gamma": 84.75}, "sites": [["Ba", "1a", 0, 0, 0], ["Sr", "2i", 0.4934, 0.4789, 0.2617], ["Cr", "1b", 0, 0, 0.5], ["F", "2i", 0.0323, 0.3171, 0.7547], ["F", "2i", 0.0517, 0.1885, 0.2885], ["F", "2i", 0.3889, 0.7734, 0.478], ["F", "2i", 0.4842, 0.2676, 0.0128]], "relaxed_in": "r²SCAN+U (U = 1 eV on Cr)", "starting_structure": "a calculated one from the Alexandria database"}, "values": {"filled_shells": {"Ba 5p": {"electrons_per_atom": 5.9, "centre_eV": -11.53, "lower_mark_eV": -11.7, "upper_mark_eV": -9.6}, "Cr 3d": {"electrons_per_atom": 4.3, "centre_eV": -1.03, "lower_mark_eV": -5.4, "upper_mark_eV": -0.1}, "F 2p": {"electrons_per_atom": 5.8, "centre_eV": -4.53, "lower_mark_eV": -5.6, "upper_mark_eV": -3.6}}, "shares_within_0.3_eV_of_the_valence_band_top_percent": {"Cr 3d": 83, "F 2p": 8, "Sr 4d": 1, "the rest": 8}, "shares_within_0.3_eV_of_the_conduction_band_bottom_percent": {"Cr 3d": 78, "F 2p": 13, "Sr 4d": 1, "Ba 5d": 1, "the rest": 7}, "shares_of_the_highest_filled_state_percent": {"Cr 3d": 81, "F 2p": 10, "Sr 4d": 1, "the rest": 8}, "shares_of_the_lowest_empty_state_percent": {"Cr 3d": 78, "F 2p": 12, "Sr 4d": 2, "Ba 5d": 1, "the rest": 7}, "other_spins_edge_below_the_valence_band_top_eV": 3.41, "other_spins_edge_above_the_conduction_band_bottom_eV": 0.35, "top_and_bottom_have_opposite_spins": false}, "ground_state": {"method": "r²SCAN+U", "program": "our DFT code", "energy_above_hull_meV_per_atom": 80, "magnetic_order": "ferromagnetic", "kind_of_order_is_decided_in_this_method": false}, "notes_on_the_results": {"notes": ["The highest energy at which Ba 5p holds most of the states is −11.32 eV, and the next band begins 4.95 eV above that.", "The remaining notes are on the crystal's structure and ground state.", "The lowest calculated mixture of competing phases rests on the fitted energy of Cr, with which that metal's compounds are usually off by 0.1 eV for each of its atoms, and seldom by over 0.3. Alloys and other metal-rich compounds of Cr are left out in r²SCAN+U, and one of them might lower the mixture.", "The magnetic order is undecided, since the lowest states are too close to rank with confidence.", "The electrons with a U may settle in several states, and this is the lowest that a search found in this cell."]}, "run_times": {"this_property": ["Our DFT code, r²SCAN+U single point with density of states, 2 runs (12 atoms, 90 k-points, 910-point k-mesh for the density of states, spin-polarised): 73 to 80 s each on 16 vCPUs (AMD EPYC).", "Of these, the runs added for the analysis of the shells (methods run: r²SCAN+U) used 19 vCPU-minutes.", "Of these, the runs added for the analysis of the band edges (methods run: r²SCAN+U) used 21 vCPU-minutes.", "A calculation may also rest on runs that weren't added for it."]}}